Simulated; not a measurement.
{"formula": "RbK(NH2)2", "space_group": "Pm", "property": "band gap", "method": {"name": "HSE06, without phonons or spin–orbit coupling, but for the values that name the coupling", "program": "dft", "known_error": "In our tests on 150 semiconductors to which it gave 1 to 4 eV, HSE06 missed the measured gap by 0.3 eV on average, and was up to about 1 eV too narrow in ionic ones."}, "notes": ["Coordinates of k are in the reciprocal axes of the conventional cell."], "structure": {"cell": {"a": 4.665, "b": 3.801, "c": 6.24, "beta": 96.82}, "sites": [["Rb", "1a", 0, 0, 0], ["K", "1b", 0.4323, 0.5, 0.6129], ["N", "1a", 0.9373, 0, 0.5371], ["N", "1b", 0.496, 0.5, 0.0741], ["H", "2c", 0.5328, 0.2924, 0.1785], ["H", "2c", 0.9028, 0.2075, 0.4323]], "relaxed_in": "r²SCAN+rVV10", "starting_structure": "a calculated one from the Open Quantum Materials Database"}, "values": {"band_gap_eV": 3.49, "gap_type": "indirect", "valence_top_at": "zone-boundary point k = (0, 0, 0.5)", "conduction_bottom_at": "Γ", "least_direct_gap_eV": 3.52, "least_direct_gap_at": "Γ", "band_gap_with_spin_orbit_eV": 3.49}, "ground_state": {"method": "r²SCAN+rVV10", "program": "dft", "energy_above_hull_meV_per_atom": 6, "band_gap_eV": 2.56, "magnetic_order": "none"}, "notes_on_the_results": {"notes": ["Spin–orbit coupling doesn't change the gap in r²SCAN on this structure, and so is taken not to change HSE06's."]}, "run_times": {"this_property": ["HSE06 single point with band energies (8 atoms, 80 k-points, bands at 3 k-points): 6 s on 16 vCPUs (AMD EPYC).", "r²SCAN single point, 2 runs (8 atoms): 11 s (80 k-points) and 22 s (336 k-points) on 4 vCPUs (Intel Xeon).", "r²SCAN single point with band energies, 2 runs (8 atoms, 80 k-points): 7 s (bands at 20 k-points) and 11 s (bands at 165 k-points) on 4 vCPUs (Intel Xeon).", "r²SCAN+SOC single point with band energies (8 atoms, 80 k-points, with a search for the band edges over many further k-points): 10 s on 16 vCPUs (AMD EPYC).", "Together these used 7.7 vCPU-minutes.", "Of these, the runs added for a study of the band edges with spin–orbit coupling (methods run: r²SCAN, r²SCAN+SOC) used 6.1 vCPU-minutes.", "A calculation may also rest on runs that weren't added for it."]}}